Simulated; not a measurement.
{"material": "amorphous Sn₆₇Ga₂₇Zn₆ oxide", "family": "amorphous oxide semiconductors", "design": {"base": "Sn", "second": "Ga", "second_percent": 27, "third": "Zn", "third_percent": 6, "fourth": null, "fourth_percent": 0}, "nominal_atomic_percent": {"Ga": 9.63, "O": 64.35, "Sn": 23.89, "Zn": 2.14}, "method": "One cell of this glass, which learned potentials quenched from the melt and DFT then relaxed. One cell's values scatter about the glass's. Springs kept the hot anions from pairing. So fast a quench leaves more disorder than a real glass has, and the composition may really crystallise or unmix. VASP then calculated the cells in r²SCAN+rVV10 at one k-point, without spin. A cell counts as relaxed if no force is over 0.15 eV/Å. A learned potential proposes how the ions follow a strain or a field, and directions in which it slides are pinned. That can leave one cell's modulus a fifth too high. The moduli are Voigt's averages, an upper bound. Neighbours are counted within 1.32 times the cation's usual distance to its three nearest anions, and their means are over the cations. The mean bond length averages each kind of bond's median. The formation energy is from the elements' crystals and molecules, whose runs had their own cutoff and k-meshes, with no correction. The electrons' responses are plain r²SCAN's. ε∞ is from our DFT code, by perturbation theory on a 3×3×3 mesh, with the cells as VASP had relaxed them. The ions' part of κ is VASP's, with Born charges from a finite field at one k-point. The spectrum is VASP's, of independent electrons on a 3×3×3 mesh, with the empty bands raised by HSE06's shift. Tauc's line is fitted where α is 30,000 to 200,000 per cm, and no gap is given where it ends well below the cells' lowest transitions. The index is at 633 nm, from our DFT code's ε∞, with that spectrum's dispersion.", "check_against_measurements": {"summary": "Against measurements on dense films and bulk glasses of oxides and oxynitrides, this method's mean error, and its root-mean-square error in a change, were: density 1% low and 5% (45 cases); Young's modulus 18% low and 21% (29 cases); index 1% high and 3% (34 cases); dielectric constant κ 3% low and 37% (76 cases); Tauc gap 13% low and 23% (31 cases, and 1 with no value). Over amorphous materials of all sorts, they were 1% high and 2% for 50 bond lengths, and 1% high and 13% for 53 coordination numbers. No formation energy or thermal conductivity was compared. Those cases had ε∞ from VASP's finite field at one k-point, so the index and κ with our DFT code's ε∞ haven't been compared with measurements.", "properties": {"density": {"bar": "met", "least_change_taken_as_resolved": "12%"}, "Young's modulus": {"bar": "missed, with an error in a change of 21% (23% among films), against a bar of 11% and 64% for predicting no change", "least_change_taken_as_resolved": "26%"}, "refractive index": {"bar": "missed, with an error in a change of 4.1% among films, against a bar of 3.5% and 19% for predicting no change", "least_change_taken_as_resolved": "7%"}, "dielectric constant κ": {"bar": "missed, with an error in a change of 37% (45% among films), against a bar of 15% and 90% for predicting no change", "least_change_taken_as_resolved": "57%"}, "mean bond length": {"bar": "missed, with an error in a change of 2.7% among films, against a bar of 2% and 22% for predicting no change", "least_change_taken_as_resolved": "4%"}, "mean coordination number": {"bar": "missed, with an error in a change of 13% (15% among films), against a bar of 10% and 69% for predicting no change", "least_change_taken_as_resolved": "17%"}}}, "atoms_in_the_cell": {"Ga": 10, "O": 65, "Sn": 24, "Zn": 2}, "density_g_per_cm3": 6.336, "youngs_modulus_gpa": 145.03, "mean_coordination": 5.556, "mean_bond_length_angstrom": 2.023, "formation_energy_ev_per_atom": -1.819, "static_dielectric_constant": 13.961, "refractive_index": 2.098, "bulk_modulus_gpa": 134.18, "shear_modulus_gpa": 54.941, "electronic_dielectric_constant": 4.205, "hse06_gap_between_levels_at_gamma_ev": 2.397, "failures": [], "structure_from_the_learned_potential": {"cubic_cell_side_angstrom": 10.753, "positions_angstrom": {"Ga": [[5.142, 4.472, 3.718], [5.381, 5.619, 6.223], [9.06, 0.797, 4.495], [1.252, 7.53, 3.543], [1.63, 8.746, 0.895], [2.145, 1.878, 8.093], [6.361, 10.535, 0.918], [8.326, 5.808, 7.657], [9.849, 0.832, 7.492], [3.512, 0.306, 0.231]], "O": [[4.05, 6.941, 9.682], [0.976, 5.986, 2.402], [2.609, 5.212, 0.145], [3.79, 5.074, 2.525], [2.175, 8.9, 4.515], [10.514, 7.278, 4.672], [9.924, 10.703, 1.63], [5.875, 7.049, 1.617], [5.247, 4.774, 10.736], [7.172, 9.449, 2.277], [5.235, 10.599, 10.112], [7.886, 10.494, 10.44], [0.532, 8.478, 6.915], [4.269, 7.081, 6.599], [2.017, 10.462, 2.015], [5.756, 6.133, 4.405], [1.913, 3.528, 9.033], [2.33, 6.336, 4.658], [3.29, 1.171, 9.329], [9.9, 4.76, 7.921], [0.702, 1.603, 0.382], [0.232, 8.287, 2.107], [5.39, 9.802, 7.359], [9.584, 9.817, 4.302], [7.201, 1.095, 4.483], [1.797, 5.937, 7.385], [0.957, 7.504, 10.373], [8.86, 10.007, 7.353], [5.871, 2.515, 9.522], [1.329, 3.191, 2.312], [2.937, 8.734, 7.865], [8.162, 3.887, 4.32], [7.489, 3.943, 7.458], [5.635, 3.867, 5.455], [0.923, 0.461, 7.789], [2.304, 9.775, 10.319], [3.373, 3.555, 4.404], [4.262, 0.524, 4.518], [9.201, 5.032, 2.173], [6.26, 3.87, 2.356], [9.505, 1.916, 8.911], [9.639, 1.946, 3.172], [1.351, 1.05, 4.311], [6.381, 6.27, 7.685], [6.626, 1.53, 1.519], [8.354, 7.292, 3.197], [4.574, 10.368, 1.664], [4.412, 4.561, 7.847], [7.296, 8.8, 5.302], [10.264, 9.864, 9.691], [6.619, 8.158, 9.576], [3.001, 7.917, 1.928], [3.664, 1.536, 6.988], [9.008, 7.525, 7.996], [8.518, 6.32, 5.842], [6.385, 1.256, 6.871], [8.754, 2.713, 0.5], [7.839, 5.279, 9.691], [5.025, 8.95, 4.248], [1.514, 2.796, 6.528], [9.254, 1.816, 6.044], [3.475, 2.251, 0.9], [0.034, 4.593, 10.653], [8.917, 7.672, 0.472], [0.22, 4.531, 4.736]], "Sn": [[9.296, 8.377, 6.014], [6.016, 10.422, 5.472], [6.454, 7.8, 3.507], [2.934, 5.36, 8.92], [2.345, 7.681, 6.212], [1.196, 9.35, 8.68], [5.09, 0.904, 8.398], [5.365, 2.874, 0.776], [9.297, 5.659, 4.119], [8.218, 3.178, 2.352], [2.892, 1.834, 5.217], [9.129, 9.012, 2.371], [6.141, 4.432, 8.901], [7.322, 2.767, 5.852], [0.687, 1.2, 2.453], [1.668, 3.387, 0.32], [3.506, 9.796, 3.246], [10.494, 6.325, 0.796], [1.979, 4.667, 3.518], [4.087, 6.372, 1.014], [5.05, 8.034, 8.264], [8.476, 8.955, 9.256], [0.573, 4.482, 6.689], [9.534, 0.922, 10.64]], "Zn": [[9.302, 3.805, 9.62], [7.181, 6.714, 0.195]]}}, "structure_relaxed_by_dft": {"cubic_cell_side_angstrom": 10.733, "positions_angstrom": {"Ga": [[5.122, 4.453, 3.723], [5.359, 5.607, 6.22], [9.061, 0.801, 4.484], [1.257, 7.518, 3.529], [1.625, 8.72, 0.879], [2.141, 1.879, 8.079], [6.348, 10.502, 0.905], [8.307, 5.793, 7.648], [9.837, 0.827, 7.468], [3.494, 0.301, 0.237]], "O": [[4.028, 6.953, 9.674], [0.965, 5.971, 2.384], [2.6, 5.201, 0.159], [3.782, 5.069, 2.518], [2.181, 8.89, 4.507], [10.493, 7.257, 4.658], [9.904, 10.684, 1.634], [5.86, 7.039, 1.627], [5.233, 4.778, 10.726], [7.157, 9.428, 2.277], [5.224, 10.543, 10.062], [7.87, 10.476, 10.418], [0.533, 8.473, 6.881], [4.261, 7.082, 6.59], [2.023, 10.453, 2.0], [5.74, 6.119, 4.405], [1.901, 3.534, 9.006], [2.333, 6.317, 4.655], [3.294, 1.208, 9.333], [9.885, 4.747, 7.903], [0.707, 1.589, 0.368], [0.231, 8.273, 2.091], [5.377, 9.787, 7.33], [9.579, 9.791, 4.296], [7.192, 1.093, 4.47], [1.783, 5.943, 7.365], [0.962, 7.467, 10.315], [8.833, 9.984, 7.338], [5.856, 2.515, 9.516], [1.322, 3.184, 2.306], [2.937, 8.74, 7.848], [8.141, 3.88, 4.315], [7.473, 3.932, 7.462], [5.618, 3.845, 5.464], [0.935, 0.452, 7.766], [2.301, 9.753, 10.284], [3.366, 3.531, 4.382], [4.266, 0.54, 4.495], [9.173, 5.021, 2.156], [6.249, 3.873, 2.354], [9.501, 1.912, 8.892], [9.632, 1.958, 3.16], [1.345, 1.015, 4.306], [6.362, 6.262, 7.685], [6.6, 1.523, 1.522], [8.338, 7.27, 3.182], [4.57, 10.324, 1.652], [4.382, 4.561, 7.845], [7.289, 8.781, 5.297], [10.247, 9.84, 9.678], [6.608, 8.139, 9.567], [2.987, 7.9, 1.94], [3.667, 1.52, 6.973], [9.008, 7.503, 7.988], [8.49, 6.304, 5.828], [6.401, 1.253, 6.876], [8.729, 2.701, 0.501], [7.824, 5.261, 9.692], [5.013, 8.931, 4.245], [1.506, 2.791, 6.502], [9.254, 1.835, 6.03], [3.461, 2.251, 0.93], [0.029, 4.568, 10.628], [8.906, 7.669, 0.452], [0.217, 4.515, 4.713]], "Sn": [[9.282, 8.357, 6.005], [6.016, 10.404, 5.457], [6.44, 7.779, 3.507], [2.904, 5.374, 8.914], [2.349, 7.679, 6.195], [1.186, 9.321, 8.656], [5.084, 0.911, 8.382], [5.345, 2.874, 0.788], [9.275, 5.644, 4.103], [8.196, 3.171, 2.348], [2.88, 1.823, 5.209], [9.112, 8.997, 2.372], [6.117, 4.432, 8.894], [7.315, 2.764, 5.851], [0.688, 1.2, 2.444], [1.665, 3.375, 0.313], [3.504, 9.788, 3.242], [10.471, 6.303, 0.775], [1.978, 4.661, 3.504], [4.076, 6.37, 1.016], [5.039, 8.035, 8.258], [8.464, 8.924, 9.25], [0.57, 4.482, 6.663], [9.515, 0.919, 10.62]], "Zn": [[9.274, 3.788, 9.592], [7.172, 6.693, 0.217]]}}, "run_times": ["r²SCAN response to a field in our DFT code, 4 runs (101 to 104 atoms): 27 to 34 s each on one H100."]}